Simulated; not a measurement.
{"material": "Y(0001) on TiC(001) (rock salt structure)", "family": "metal films on conducting carbides and nitrides", "design": {"metal": "Y(0001)", "substrate": "TiC(001)"}, "interface": "Y(0001) on TiC(001) (rock salt structure)", "metal_structure": "hcp", "model": "A clean film on a clean face, at 0 K. It is strained to a common cell with at least six of its atoms to a layer, and never to a smaller one or a multiple of that, even where the two lattices match, so it usually meets the face at many different sites. The work of adhesion is the work to part them, or twice the metal's surface energy if that is less. The contact angle follows from it by the Young–Dupré equation.", "method": "r²SCAN+rVV10 with PAW at 450 eV, in the DFT code. The learned potential PET-MAD searched for the face's reconstruction and the film's placing, and DFT relaxed the lowest that it found, with the ceramic's lower half held and the film's outer layers rigid. There is no dipole correction. Each material's crystal and surface energy, and an insulator's band edges, were calculated once beforehand, and aren't among this design's timed runs.", "check_against_measurements": {"summary": "The work of adhesion was compared with published wetting, mostly read at second hand (Samsonov 1980, Xiao 1996, Nicholas 1998, Frage 2002, and others). Nearly all is of liquid drops, whose works were divided by 0.78, the median ratio of the liquids' measured tensions to the calculated surface energies. Only six pairs on these crystals were scored, too few for a verdict. Changes between Ag, Cu, Co and Ni on TiN were 0.89 J/m² off, against 1.68 for predicting none. The one change of substrate was 2.7 J/m² off, against a single doubtful angle for Co on ZrN, so the least change is supported only for a change of metal. On TiN and TiC, Ag, Cu, Co and Sn came out 0.5 to 1.2 J/m² too high. Pairs that reacted in the laboratory or were disputed were left out, though some are allowed here, such as Co on TiC. The angle was not scored, and the height is unchecked. Those six are all on the rock salt structure. Two that were found later, Cu on Mo₂C and Ag on Ti₂SnC, were missed by 0.1 and 0.2 J/m². The second was calculated to wet fully, so its value is just twice silver's surface energy. The other structures are unchecked, as are films of Sb, Bi and compounds.", "properties": {"work of adhesion": {"bar": "missed, with an error in a change of 1.30 J/m² where at most 0.45 was allowed, on 4 independent changes where 8 were needed", "least_change_taken_as_resolved": "1.5 J/m²"}}}, "work_of_adhesion_J_per_m2": 2.42, "work_to_part_J_per_m2": 2.77, "work_to_part_before_sides_relax_J_per_m2": 3.09, "work_to_part_by_PET_MAD_J_per_m2": 2.57, "given_back_as_sides_relax_J_per_m2": {"film": 0.05, "ceramic": 0.26}, "contact_angle_degrees": 0, "metal_surface_energy_J_per_m2": 1.21, "ceramic_surface_energy_mean_of_both_faces_J_per_m2": 2.1, "first_layer_above_highest_ceramic_atom_angstrom": 2.11, "first_layer_to_nearest_ceramic_atom": {"Y–C": {"least_angstrom": 2.4, "mean_angstrom": 2.48, "film_atoms": 8, "film_atoms_near_the_least": 8, "near_means_within_angstrom": 0.35}, "Y–Ti": {"least_angstrom": 2.98, "mean_angstrom": 3.09, "film_atoms": 8, "film_atoms_near_the_least": 8, "near_means_within_angstrom": 0.35}}, "in_the_top_angstrom_of_a_cell_of_the_bare_face": "1 C and 1 Ti", "area_angstrom2": 93.3, "film_principal_strains": [0.0416, -0.0378], "angle_as_laid_between_film_shortest_in_plane_bond_and_face_shortest_repeat_degrees": 0.0, "k_mesh": [4, 2, 1], "structure_relaxed_by_PET_MAD": {"cell_angstrom": [[6.111, 0.0, 0.0], [0.0, 15.277, 0.0], [0.0, 0.0, 28.629]], "elements": ["C", "C", "C", "C", "C", "C", "C", "C", "C", "C", "Ti", "Ti", "Ti", "Ti", "Ti", "Ti", "Ti", "Ti", "Ti", "Ti", "C", "C", "C", "C", "C", "C", "C", "C", "C", "C", "Ti", "Ti", "Ti", "Ti", "Ti", "Ti", "Ti", "Ti", "Ti", "Ti", "C", "C", "C", "C", "C", "C", "C", "C", "C", "C", "Ti", "Ti", "Ti", "Ti", "Ti", "Ti", "Ti", "Ti", "Ti", "Ti", "C", "C", "C", "C", "C", "C", "C", "C", "C", "C", "Ti", "Ti", "Ti", "Ti", "Ti", "Ti", "Ti", "Ti", "Ti", "Ti", "Y", "Y", "Y", "Y", "Y", "Y", "Y", "Y", "Y", "Y", "Y", "Y", "Y", "Y", "Y", "Y", "Y", "Y", "Y", "Y", "Y", "Y", "Y", "Y", "Y", "Y", "Y", "Y", "Y", "Y", "Y", "Y"], "positions_angstrom": [[1.528, 1.527, 5.5], [1.528, 4.582, 5.5], [1.528, 7.637, 5.5], [1.528, 10.692, 5.5], [1.528, 13.748, 5.5], [4.583, 1.527, 5.5], [4.583, 4.582, 5.5], [4.583, 7.637, 5.5], [4.583, 10.692, 5.5], [4.583, 13.748, 5.5], [0.0, 15.276, 5.599], [0.0, 3.055, 5.599], [0.0, 6.11, 5.599], [0.0, 9.166, 5.599], [0.0, 12.221, 5.599], [3.056, 15.276, 5.599], [3.056, 3.055, 5.599], [3.056, 6.11, 5.599], [3.056, 9.166, 5.599], [3.056, 12.221, 5.599], [0.0, 0.0, 7.687], [0.0, 3.055, 7.687], [0.0, 6.111, 7.687], [0.0, 9.166, 7.687], [0.0, 12.221, 7.687], [3.055, 0.0, 7.687], [3.055, 3.055, 7.687], [3.055, 6.111, 7.687], [3.055, 9.166, 7.687], [3.055, 12.221, 7.687], [1.528, 1.528, 7.687], [1.528, 4.583, 7.687], [1.528, 7.638, 7.687], [1.528, 10.694, 7.687], [1.528, 13.749, 7.687], [4.583, 1.528, 7.687], [4.583, 4.583, 7.687], [4.583, 7.638, 7.687], [4.583, 10.694, 7.687], [4.583, 13.749, 7.687], [1.533, 1.524, 9.864], [1.523, 4.584, 9.863], [1.522, 7.634, 9.865], [1.528, 10.691, 9.858], [1.535, 13.748, 9.865], [4.579, 1.522, 9.864], [4.588, 4.583, 9.863], [4.591, 7.635, 9.865], [4.583, 10.692, 9.858], [4.577, 13.748, 9.865], [0.003, 0.003, 9.821], [0.001, 3.06, 9.822], [-0.001, 6.114, 9.801], [-0.001, 9.162, 9.814], [0.002, 12.221, 9.818], [3.055, -0.0, 9.802], [3.056, 3.053, 9.822], [3.059, 6.111, 9.821], [3.058, 9.169, 9.817], [3.055, 12.228, 9.813], [6.111, 0.002, 12.071], [6.11, 3.059, 12.121], [6.109, 6.115, 12.298], [6.109, 9.166, 12.197], [6.111, 12.221, 12.073], [3.053, -0.0, 12.294], [3.055, 3.056, 12.117], [3.055, 6.113, 12.067], [3.056, 9.169, 12.079], [3.053, 12.226, 12.201], [1.523, 1.536, 11.898], [1.536, 4.589, 11.893], [1.548, 7.639, 11.894], [1.529, 10.688, 11.881], [1.515, 13.747, 11.905], [4.591, 1.525, 11.894], [4.578, 4.577, 11.896], [4.57, 7.645, 11.905], [4.584, 10.701, 11.882], [4.603, 13.75, 11.894], [6.164, 7.869, 14.534], [9.24, 5.967, 14.485], [6.179, 11.781, 14.486], [9.228, 9.612, 14.499], [6.181, 15.433, 14.491], [9.221, 13.56, 14.535], [6.161, 19.162, 14.532], [9.215, 17.528, 14.53], [7.079, 9.778, 17.416], [10.135, 7.85, 17.44], [7.075, 13.59, 17.435], [10.134, 11.667, 17.412], [7.081, 17.39, 17.437], [10.149, 15.518, 17.41], [7.102, 5.936, 17.401], [10.138, 19.33, 17.434], [6.15, 7.864, 20.287], [9.206, 5.954, 20.287], [6.15, 11.683, 20.287], [9.206, 9.773, 20.287], [6.15, 15.502, 20.287], [9.206, 13.592, 20.287], [6.15, 19.321, 20.287], [9.206, 17.412, 20.287], [7.169, 9.773, 23.129], [10.224, 7.864, 23.129], [7.169, 13.592, 23.129], [10.224, 11.683, 23.129], [7.169, 17.412, 23.129], [10.224, 15.502, 23.129], [7.169, 5.954, 23.129], [10.224, 19.321, 23.129]]}, "structure_relaxed_by_DFT": {"cell_angstrom": [[6.111, 0.0, 0.0], [0.0, 15.277, 0.0], [0.0, 0.0, 28.629]], "elements": ["C", "C", "C", "C", "C", "C", "C", "C", "C", "C", "Ti", "Ti", "Ti", "Ti", "Ti", "Ti", "Ti", "Ti", "Ti", "Ti", "C", "C", "C", "C", "C", "C", "C", "C", "C", "C", "Ti", "Ti", "Ti", "Ti", "Ti", "Ti", "Ti", "Ti", "Ti", "Ti", "C", "C", "C", "C", "C", "C", "C", "C", "C", "C", "Ti", "Ti", "Ti", "Ti", "Ti", "Ti", "Ti", "Ti", "Ti", "Ti", "C", "C", "C", "C", "C", "C", "C", "C", "C", "C", "Ti", "Ti", "Ti", "Ti", "Ti", "Ti", "Ti", "Ti", "Ti", "Ti", "Y", "Y", "Y", "Y", "Y", "Y", "Y", "Y", "Y", "Y", "Y", "Y", "Y", "Y", "Y", "Y", "Y", "Y", "Y", "Y", "Y", "Y", "Y", "Y", "Y", "Y", "Y", "Y", "Y", "Y", "Y", "Y"], "positions_angstrom": [[1.528, 1.527, 5.5], [1.528, 4.582, 5.5], [1.528, 7.637, 5.5], [1.528, 10.692, 5.5], [1.528, 13.748, 5.5], [4.583, 1.527, 5.5], [4.583, 4.582, 5.5], [4.583, 7.637, 5.5], [4.583, 10.692, 5.5], [4.583, 13.748, 5.5], [0.0, 15.276, 5.599], [0.0, 3.055, 5.599], [0.0, 6.11, 5.599], [0.0, 9.166, 5.599], [0.0, 12.221, 5.599], [3.056, 15.276, 5.599], [3.056, 3.055, 5.599], [3.056, 6.11, 5.599], [3.056, 9.166, 5.599], [3.056, 12.221, 5.599], [0.0, 0.0, 7.687], [0.0, 3.055, 7.687], [0.0, 6.111, 7.687], [0.0, 9.166, 7.687], [0.0, 12.221, 7.687], [3.055, 0.0, 7.687], [3.055, 3.055, 7.687], [3.055, 6.111, 7.687], [3.055, 9.166, 7.687], [3.055, 12.221, 7.687], [1.528, 1.528, 7.687], [1.528, 4.583, 7.687], [1.528, 7.638, 7.687], [1.528, 10.694, 7.687], [1.528, 13.749, 7.687], [4.583, 1.528, 7.687], [4.583, 4.583, 7.687], [4.583, 7.638, 7.687], [4.583, 10.694, 7.687], [4.583, 13.749, 7.687], [1.535, 1.527, 9.854], [1.521, 4.588, 9.858], [1.519, 7.637, 9.858], [1.529, 10.694, 9.854], [1.54, 13.751, 9.857], [4.577, 1.525, 9.856], [4.59, 4.586, 9.856], [4.594, 7.638, 9.857], [4.583, 10.696, 9.854], [4.574, 13.751, 9.858], [0.003, 0.006, 9.819], [0.0, 3.067, 9.817], [-0.001, 6.114, 9.791], [-0.0, 9.159, 9.809], [0.002, 12.212, 9.819], [3.054, -0.002, 9.791], [3.056, 3.046, 9.818], [3.058, 6.107, 9.819], [3.057, 9.177, 9.819], [3.055, 12.229, 9.807], [6.112, -0.0, 12.037], [6.11, 3.046, 12.12], [6.105, 6.107, 12.345], [6.109, 9.176, 12.213], [6.112, 12.227, 12.054], [3.05, 0.007, 12.334], [3.054, 3.066, 12.108], [3.056, 6.113, 12.042], [3.056, 9.163, 12.057], [3.054, 12.213, 12.23], [1.517, 1.535, 11.903], [1.544, 4.589, 11.904], [1.559, 7.637, 11.898], [1.528, 10.689, 11.902], [1.504, 13.748, 11.908], [4.597, 1.525, 11.902], [4.569, 4.579, 11.908], [4.558, 7.643, 11.908], [4.584, 10.7, 11.902], [4.616, 13.752, 11.898], [6.179, 7.931, 14.467], [9.256, 5.991, 14.439], [6.192, 11.792, 14.449], [9.242, 9.645, 14.451], [6.214, 15.456, 14.426], [9.241, 13.525, 14.468], [6.171, 19.187, 14.469], [9.23, 17.552, 14.463], [7.064, 9.775, 17.39], [10.118, 7.848, 17.38], [7.06, 13.592, 17.375], [10.111, 11.643, 17.402], [7.07, 17.39, 17.377], [10.122, 15.505, 17.4], [7.064, 5.94, 17.407], [10.124, 19.33, 17.38], [6.151, 7.854, 20.224], [9.206, 5.945, 20.224], [6.151, 11.674, 20.224], [9.206, 9.764, 20.224], [6.151, 15.493, 20.224], [9.206, 13.583, 20.224], [6.151, 19.312, 20.224], [9.206, 17.402, 20.224], [7.169, 9.764, 23.066], [10.224, 7.854, 23.066], [7.169, 13.583, 23.066], [10.224, 11.674, 23.066], [7.169, 17.402, 23.066], [10.224, 15.493, 23.066], [7.169, 5.945, 23.066], [10.224, 19.312, 23.066]]}, "work_of_adhesion_is_capped": "The calculated work to part is larger than the metal's own work of cohesion, so the work of adhesion is the latter. The work to part is the interface's, and a margin of under about 0.1 J/m² doesn't settle which would break first.", "notes_on_the_results": {"warnings": ["The ceramic's top, from which the height is taken, is at its highest C, and 0.31 Å above the bare face's. Of the atoms in its outer 1 Å, 4 of 10 C have risen by 0.18 to 0.31 Å. The rest have kept their heights within 0.1 Å."]}, "run_times": ["search of a film's placings with PET-MAD (112 atoms): 53 s on 16 vCPUs (AMD EPYC).", "r²SCAN+rVV10 relaxation of a slab, 5 runs (32 to 112 atoms): 54 to 426 s each on 16 vCPUs (AMD EPYC, Intel Xeon)."]}